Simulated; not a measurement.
{"formula": "CaSiN2", "space_group": "Pbca", "property": "the gap and the moments in a hybrid functional", "method": {"name": "a hybrid functional, starting from the crystal as relaxed in r²SCAN", "program": "dft", "settings": {"hybrid": "B3LYP"}, "run_in": "B3LYP", "as_run": ["The DFT code calculated the crystal as relaxed in r²SCAN, with no atom moved, in B3LYP, which has 20% exact exchange at every range, with parameters fitted to molecules."], "in_general": "Bands and any moments are made self-consistent in the hybrid from the ground state's magnetic order, with atoms held and without spin–orbit coupling. The less a crystal screens, the more exact exchange it needs. In our tests against 125 nonmagnetic solids' measured gaps, HSE06 was mostly nearer where PBE0 gave under 5 eV, which averaged 0.5 too wide. PBE0 was nearer above. Beyond 6.5 eV both fell short. The DFT code gives the levels and the moments, and our own scripts find the band edges among them."}, "notes": ["The DFT code calculated the crystal as relaxed in r²SCAN, with no atom moved, in B3LYP, which has 20% exact exchange at every range, with parameters fitted to molecules."], "structure": {"cell": {"a": 5.121, "b": 10.196, "c": 14.788}, "sites": [["Ca", "8c", 0.1521, 0.2257, 0.1875], ["Ca", "8c", 0.241, 0.509, 0.5651], ["Si", "8c", 0.1837, 0.23, 0.4373], ["Si", "8c", 0.2272, 0.5163, 0.812], ["N", "8c", 0.0949, 0.5232, 0.2156], ["N", "8c", 0.1486, 0.7231, 0.0354], ["N", "8c", 0.1953, 0.5732, 0.4091], ["N", "8c", 0.2234, 0.1799, 0.8382]], "relaxed_in": "r²SCAN", "starting_structure": "a measured one from the Crystallography Open Database"}, "values": {"band_gap_by_B3LYP_in_eV": 5.21}, "notes_on_the_results": {"notes": ["Band gap (B3LYP): 5.21 eV, direct, at Γ. r²SCAN's own gap is 4.01 eV, and direct."]}, "run_times": {"this_calculation": ["B3LYP single point with band energies (64 atoms, 8 k-points, bands at 5 k-points): 1.7 min on 32 vCPUs (AMD EPYC)."]}}